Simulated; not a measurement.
{"formula": "Y2MgRhO6", "space_group": "P2_1/c", "property": "Bader charges", "method": {"name": "r²SCAN, with Bader's analysis of the density", "program": "our DFT code", "known_error": "In our tests on over 100 crystals, our DFT code's and VASP's mean charges of an element differed by 0.01 e in the median, and by about 0.3 e at most, in perchlorates, where our DFT code's match a calculation with all the electrons."}, "notes": ["A Bader charge is not an oxidation state: in a salt it's usually smaller, and in an alloy it also counts how the atoms share the space.", "Our own script averages the atoms' charges, and gives any maximum of the density on a bond between two like atoms of a non-metal or metalloid to those atoms.", "The remaining notes are on the crystal's structure and ground state.", "r²SCAN can choose the wrong magnetic order, or give one to a crystal that really has none."], "caution": "The crystal's structure or ground state is in some doubt; see the notes after the results.", "values": {"mean_charges_e": {"Y": 2.24, "Mg": 1.75, "Rh": 1.57, "O": -1.3}, "mean_basin_volumes_Å3": {"Y": 12.1, "Mg": 4.4, "Rh": 10.6, "O": 12.4}}, "structure": {"cell": {"a": 5.295, "b": 5.64, "c": 9.279, "beta": 125.14}, "sites": [["Y", "4e", 0.2703, 0.0728, 0.7474], ["Mg", "2a", 0, 0, 0], ["Rh", "2d", 0.5, 0, 0.5], ["O", "4e", 0.1378, 0.0404, 0.2537], ["O", "4e", 0.2491, 0.6952, 0.0597], ["O", "4e", 0.3773, 0.2015, 0.0598]], "relaxed_in": "r²SCAN", "starting_structure": "a calculated one from the Open Quantum Materials Database"}, "ground_state": {"method": "r²SCAN", "program": "our DFT code", "energy_above_hull_meV_per_atom": 20, "magnetic_order": "antiferromagnetic"}, "notes_on_the_results": {"notes": ["The remaining notes are on the crystal's structure and ground state.", "Without a U, the gap in r²SCAN of a compound with moments on an open d shell can be several times too narrow.", "The ground state leaves out spin–orbit coupling, which is strong on Rh, and can change or remove the moments, and with them the order and any gap."]}, "run_times": {"this_property": ["Our DFT code, r²SCAN single point with Bader charges (40 atoms, 210 k-points, spin-polarised): 1.7 min on 16 vCPUs (AMD EPYC)."]}}